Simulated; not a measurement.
{"formula": "Pd6ZnSb", "space_group": "P4/mmm", "property": "Mössbauer parameters", "of": {"nucleus": "121Sb"}, "method": {"name": "r²SCAN", "program": "dft", "known_error": "In our tests its isomer shifts missed 16 measured ones by 0.5 mm/s on average, and its quadrupole couplings missed 83 measured ones of various elements, three of them Sb's, by 10% in the median."}, "notes": ["The parameters are for atoms at rest. Velocities are for the γ ray of 37.13 keV. The coupling is eQVzz, for the ground level's tabulated quadrupole moment Q of −543 mb (Stone, IAEA, INDC(NDS)-0833, 2021).", "The isomer shift is against InSb, from the density at the nucleus by a straight line that is fitted to the measured shifts of 16 sites. In our tests that line put InSb itself at +0.47 mm/s, and not at zero. How well it ranks similar crystals hasn't been tested.", "Spin–orbit coupling is left out, which can move the gradients at and beside Sb. In our tests it moved some heavy elements' by next to nothing, and Bi's in Bi₂Se₃ by over half."], "caution": "Some of these results are doubtful; see the notes after them.", "structure": {"cell": {"a": 5.552, "c": 3.988}, "sites": [["Pd", "2e", 0, 0.5, 0.5], ["Pd", "4j", 0.2459, 0.2459, 0], ["Zn", "1b", 0, 0, 0.5], ["Sb", "1d", 0.5, 0.5, 0.5]], "relaxed_in": "r²SCAN", "starting_structure": "a calculated one from the Alexandria database"}, "values": {"sites": {"Sb": {"isomer_shift_mm_per_s": 0.46, "quadrupole_coupling_mm_per_s": -0.36, "Vzz_1e21_V_per_m2": 0.82, "asymmetry": 0, "Vzz_axis": "along c"}}}, "ground_state": {"method": "r²SCAN", "program": "dft", "energy_above_hull_meV_per_atom": 32, "magnetic_order": "none"}, "notes_on_the_results": {"notes": ["At Sb, a coarser mesh of k-points changes the quadrupole coupling by 0.04 mm/s.", "By Löwdin's projections, Sb's valence shell holds 1.63 s and 3.08 p electrons, of which the p orbital along the axis of Vzz holds 1.02 electrons, and the two across it 1.03 each on average. These counts move charge from anions to cations, so they compare only between sites with like neighbours, and to about 0.03 electron. In our tests an imbalance of under 0.2 electron followed the gradient poorly. In a few test crystals an s electron was worth about −19 mm/s of shift, and a p electron +1."]}, "run_times": {"this_property": ["r²SCAN single point with electric field gradients (8 atoms, 3,146 k-points): 15 s on 16 vCPUs (AMD EPYC).", "r²SCAN single point with electric field gradients (8 atoms, 1,408 k-points): 47 s on 4 vCPUs (Intel Xeon).", "r²SCAN single point (8 atoms, 700 k-points): 38 s on 4 vCPUs (Intel Xeon).", "Together these used 9.7 vCPU-minutes."]}}